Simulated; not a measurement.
{"material": "amorphous ScYO₃ on GaN", "family": "amorphous insulators on GaN and silicon carbide", "design": {"channel": "GaN", "host": "Y", "guest": "Sc", "share": 0.5, "nitrogen": 0}, "what": "one periodic stack of amorphous ScYO₃ and GaN(0001), with two interfaces", "formula": "Ga120Sc21Y21H18N120O72", "method": "Quenched from the melt with the learned potential PET-MAD, and partly relaxed in r²SCAN with the channel's inner planes held. The barriers use this stack's line-up, HSE06 edges for the channel, and dielectric-dependent PBE0 edges for the vibrating glass. The channel is two mirrored halves, whose backs are capped with hydrogen and face each other across a gap.", "check_against_measurements": {"summary": "Barriers for holes were compared with 18 photoemission values from three groups, mostly of simple oxides on GaN. A change of insulator within one group's values was 0.63 eV off, against 1.03 eV for predicting no change, but among the metal oxides alone it was hardly better than predicting no change. Barriers for electrons failed the same check (1.6 eV off, no better than no change), and oxynitrides, the interface's own dipole and the other properties are unchecked.", "properties": {"barrier for holes": {"bar": "missed, with an error in a change of 0.63 eV, where 0.5 was allowed and predicting no change gives 1.03", "least_change_taken_as_resolved": "0.65 eV"}}, "failed": {"barrier for electrons": "an error in a change of 1.63 eV, against a bar of 0.50 and 1.60 for predicting no change"}}, "known_limit": "Against 12 measured cases on GaN and SiC, ten of this method's conduction edges were within about 0.8 eV, as often high as low. MgO's was about 3 eV too low, and that of an oxide of Al and Ti 1.5 eV too high. So a change in the barrier for electrons between insulators was no better than predicting none.", "caveats": ["By our own rule, a cell is partly crystallised if its cations' strongest Bragg peak is over half a perfect crystal's. Glassy ones have 0.15 to 0.4 of it, and some lie between.", "The hybrid's gaps of these glasses can miss those of real films by about 2 eV either way. Silica's is 9.9 eV against a measured 8.9 (Afanas'ev and Stesmans, 2000), and MgO's barriers on GaN are 2.3 eV for holes and 0.1 for electrons, against a measured 1.2 and 2.8 (Supardan and colleagues, 2019)."], "quench_ps": 13.8, "partly_crystallised": false, "strongest_bragg_peak_of_the_cations": 0.229, "barriers_ev": {"electrons": 1.484, "holes": 1.241}, "r2scan_gap_at_one_k_point_ev": 2.139, "largest_force_left_ev_angstrom": 0.059, "structure_from_learned_potential": {"lattice_angstrom": [[9.567, 5.524, 0.0], [-9.567, 5.524, 0.0], [0.0, 0.0, 45.304]], "sites_fractional": [["Ga", 0.0027, 0.5058, 0.6212], ["Ga", 0.1669, 0.8347, 0.6196], ["Ga", 0.9963, 0.0017, 0.6203], ["Ga", 0.1654, 0.3334, 0.6206], ["Ga", 0.3347, 0.6643, 0.6189], ["Ga", 0.3314, 0.1671, 0.6169], ["Ga", 0.4957, 0.4912, 0.621], ["Ga", 0.6664, 0.8349, 0.6214], ["Ga", 0.4954, 0.9971, 0.6189], ["Ga", 0.6654, 0.3317, 0.6176], ["Ga", 0.826, 0.6612, 0.6191], ["Ga", 0.8316, 0.1659, 0.6189], ["N", 0.1688, 0.6697, 0.6055], ["N", 0.3304, 0.9987, 0.6045], ["N", 0.1619, 0.1658, 0.6051], ["N", 0.3325, 0.4959, 0.6054], ["N", 0.5006, 0.8336, 0.6055], ["N", 0.4995, 0.3322, 0.6041], ["N", 0.66, 0.664, 0.6063], ["N", 0.8304, 0.9992, 0.6052], ["N", 0.6642, 0.1629, 0.6048], ["N", 0.8348, 0.4998, 0.6051], ["N", 0.9973, 0.8321, 0.6067], ["N", 0.9989, 0.3353, 0.6064], ["Ga", 0.1669, 0.667, 0.5623], ["Ga", 0.333, 0.9994, 0.5617], ["Ga", 0.1653, 0.1667, 0.5621], ["Ga", 0.3334, 0.499, 0.5624], ["Ga", 0.5007, 0.8335, 0.5624], ["Ga", 0.5002, 0.334, 0.5615], ["Ga", 0.6651, 0.6663, 0.5628], ["Ga", 0.8327, 0.9995, 0.5622], ["Ga", 0.6664, 0.1659, 0.5619], ["Ga", 0.8343, 0.5003, 0.5621], ["Ga", 0.9998, 0.8334, 0.5627], ["Ga", 0.0002, 0.334, 0.5628], ["N", 0.0, 0.5, 0.5479], ["N", 0.1667, 0.8333, 0.5479], ["N", 0.0, 0.0, 0.5479], ["N", 0.1667, 0.3333, 0.5479], ["N", 0.3333, 0.6667, 0.5479], ["N", 0.3333, 0.1667, 0.5479], ["N", 0.5, 0.5, 0.5479], ["N", 0.6667, 0.8333, 0.5479], ["N", 0.5, 0.0, 0.5479], ["N", 0.6667, 0.3333, 0.5479], ["N", 0.8333, 0.6667, 0.5479], ["N", 0.8333, 0.1667, 0.5479], ["Ga", 0.0, 0.5, 0.5047], ["Ga", 0.1667, 0.8333, 0.5047], ["Ga", 0.0, 0.0, 0.5047], ["Ga", 0.1667, 0.3333, 0.5047], ["Ga", 0.3333, 0.6667, 0.5047], ["Ga", 0.3333, 0.1667, 0.5047], ["Ga", 0.5, 0.5, 0.5047], ["Ga", 0.6667, 0.8333, 0.5047], ["Ga", 0.5, 0.0, 0.5047], ["Ga", 0.6667, 0.3333, 0.5047], ["Ga", 0.8333, 0.6667, 0.5047], ["Ga", 0.8333, 0.1667, 0.5047], ["N", 0.1667, 0.6667, 0.4905], ["N", 0.3333, 1.0, 0.4905], ["N", 0.1667, 0.1667, 0.4905], ["N", 0.3333, 0.5, 0.4905], ["N", 0.5, 0.8333, 0.4905], ["N", 0.5, 0.3333, 0.4905], ["N", 0.6667, 0.6667, 0.4905], ["N", 0.8333, 1.0, 0.4905], ["N", 0.6667, 0.1667, 0.4905], ["N", 0.8333, 0.5, 0.4905], ["N", 0.0, 0.8333, 0.4905], ["N", 1.0, 0.3333, 0.4905], ["Ga", 0.1667, 0.6667, 0.4473], ["Ga", 0.3333, 1.0, 0.4473], ["Ga", 0.1667, 0.1667, 0.4473], ["Ga", 0.3333, 0.5, 0.4473], ["Ga", 0.5, 0.8333, 0.4473], ["Ga", 0.5, 0.3333, 0.4473], ["Ga", 0.6667, 0.6667, 0.4473], ["Ga", 0.8333, 1.0, 0.4473], ["Ga", 0.6667, 0.1667, 0.4473], ["Ga", 0.8333, 0.5, 0.4473], ["Ga", 0.0, 0.8333, 0.4473], ["Ga", 1.0, 0.3333, 0.4473], ["N", 0.0, 0.5, 0.4332], ["N", 0.1667, 0.8333, 0.4332], ["N", 0.0, 0.0, 0.4332], ["N", 0.1667, 0.3333, 0.4332], ["N", 0.3333, 0.6667, 0.4332], ["N", 0.3333, 0.1667, 0.4332], ["N", 0.5, 0.5, 0.4332], ["N", 0.6667, 0.8333, 0.4332], ["N", 0.5, 0.0, 0.4332], ["N", 0.6667, 0.3333, 0.4332], ["N", 0.8333, 0.6667, 0.4332], ["N", 0.8333, 0.1667, 0.4332], ["Ga", 0.0, 0.5, 0.39], ["Ga", 0.1667, 0.8333, 0.39], ["Ga", 0.0, 0.0, 0.39], ["Ga", 0.1667, 0.3333, 0.39], ["Ga", 0.3333, 0.6667, 0.39], ["Ga", 0.3333, 0.1667, 0.39], ["Ga", 0.5, 0.5, 0.39], ["Ga", 0.6667, 0.8333, 0.39], ["Ga", 0.5, 0.0, 0.39], ["Ga", 0.6667, 0.3333, 0.39], ["Ga", 0.8333, 0.6667, 0.39], ["Ga", 0.8333, 0.1667, 0.39], ["N", 0.1667, 0.6667, 0.3759], ["N", 0.3333, 1.0, 0.3759], ["N", 0.1667, 0.1667, 0.3759], ["N", 0.3333, 0.5, 0.3759], ["N", 0.5, 0.8333, 0.3759], ["N", 0.5, 0.3333, 0.3759], ["N", 0.6667, 0.6667, 0.3759], ["N", 0.8333, 1.0, 0.3759], ["N", 0.6667, 0.1667, 0.3759], ["N", 0.8333, 0.5, 0.3759], ["N", 0.0, 0.8333, 0.3759], ["N", 1.0, 0.3333, 0.3759], ["H", 0.3333, 1.0, 0.3534], ["H", 0.1667, 0.1667, 0.3534], ["H", 0.3333, 0.5, 0.3534], ["H", 0.5, 0.8333, 0.3534], ["H", 0.6667, 0.6667, 0.3534], ["H", 0.6667, 0.1667, 0.3534], ["H", 0.8333, 0.5, 0.3534], ["H", 0.0, 0.8333, 0.3534], ["H", 1.0, 0.3333, 0.3534], ["Ga", 0.004, 0.4991, 0.9998], ["Ga", 0.1676, 0.8338, 0.0076], ["Ga", 0.9998, 0.0001, 0.9991], ["Ga", 0.1665, 0.3309, 0.0011], ["Ga", 0.3388, 0.6669, 0.9992], ["Ga", 0.3307, 0.1684, 0.0023], ["Ga", 0.5025, 0.5005, 0.9989], ["Ga", 0.6694, 0.8341, 0.999], ["Ga", 0.503, 0.0016, 0.9994], ["Ga", 0.667, 0.3315, 0.9995], ["Ga", 0.832, 0.6643, 0.9984], ["Ga", 0.8345, 0.1695, 0.9999], ["N", 0.1706, 0.6674, 0.0139], ["N", 0.3348, 0.0009, 0.0147], ["N", 0.1625, 0.1636, 0.0155], ["N", 0.3349, 0.4987, 0.0141], ["N", 0.5021, 0.8343, 0.0136], ["N", 0.5017, 0.3337, 0.0141], ["N", 0.6689, 0.6682, 0.0141], ["N", 0.8346, 0.0012, 0.0135], ["N", 0.6666, 0.1674, 0.0148], ["N", 0.836, 0.5, 0.0132], ["N", 0.999, 0.8322, 0.0138], ["N", 0.0016, 0.3337, 0.0149], ["Ga", 0.1673, 0.6647, 0.0579], ["Ga", 0.3357, 0.0017, 0.0583], ["Ga", 0.1655, 0.1662, 0.0578], ["Ga", 0.334, 0.4996, 0.057], ["Ga", 0.5008, 0.8335, 0.0568], ["Ga", 0.5013, 0.3346, 0.0572], ["Ga", 0.6667, 0.667, 0.0569], ["Ga", 0.8332, 0.0002, 0.0568], ["Ga", 0.667, 0.1672, 0.0573], ["Ga", 0.8335, 0.4999, 0.0566], ["Ga", 0.9977, 0.8332, 0.0578], ["Ga", 0.9999, 0.3328, 0.0575], ["N", 0.0, 0.5, 0.0715], ["N", 0.1667, 0.8333, 0.0715], ["N", 0.0, 0.0, 0.0715], ["N", 0.1667, 0.3333, 0.0715], ["N", 0.3333, 0.6667, 0.0715], ["N", 0.3333, 0.1667, 0.0715], ["N", 0.5, 0.5, 0.0715], ["N", 0.6667, 0.8333, 0.0715], ["N", 0.5, 0.0, 0.0715], ["N", 0.6667, 0.3333, 0.0715], ["N", 0.8333, 0.6667, 0.0715], ["N", 0.8333, 0.1667, 0.0715], ["Ga", 0.0, 0.5, 0.1147], ["Ga", 0.1667, 0.8333, 0.1147], ["Ga", 0.0, 0.0, 0.1147], ["Ga", 0.1667, 0.3333, 0.1147], ["Ga", 0.3333, 0.6667, 0.1147], ["Ga", 0.3333, 0.1667, 0.1147], ["Ga", 0.5, 0.5, 0.1147], ["Ga", 0.6667, 0.8333, 0.1147], ["Ga", 0.5, 0.0, 0.1147], ["Ga", 0.6667, 0.3333, 0.1147], ["Ga", 0.8333, 0.6667, 0.1147], ["Ga", 0.8333, 0.1667, 0.1147], ["N", 0.1667, 0.6667, 0.1288], ["N", 0.3333, 1.0, 0.1288], ["N", 0.1667, 0.1667, 0.1288], ["N", 0.3333, 0.5, 0.1288], ["N", 0.5, 0.8333, 0.1288], ["N", 0.5, 0.3333, 0.1288], ["N", 0.6667, 0.6667, 0.1288], ["N", 0.8333, 1.0, 0.1288], ["N", 0.6667, 0.1667, 0.1288], ["N", 0.8333, 0.5, 0.1288], ["N", 0.0, 0.8333, 0.1288], ["N", 1.0, 0.3333, 0.1288], ["Ga", 0.1667, 0.6667, 0.172], ["Ga", 0.3333, 1.0, 0.172], ["Ga", 0.1667, 0.1667, 0.172], ["Ga", 0.3333, 0.5, 0.172], ["Ga", 0.5, 0.8333, 0.172], ["Ga", 0.5, 0.3333, 0.172], ["Ga", 0.6667, 0.6667, 0.172], ["Ga", 0.8333, 1.0, 0.172], ["Ga", 0.6667, 0.1667, 0.172], ["Ga", 0.8333, 0.5, 0.172], ["Ga", 0.0, 0.8333, 0.172], ["Ga", 1.0, 0.3333, 0.172], ["N", 0.0, 0.5, 0.1861], ["N", 0.1667, 0.8333, 0.1861], ["N", 0.0, 0.0, 0.1861], ["N", 0.1667, 0.3333, 0.1861], ["N", 0.3333, 0.6667, 0.1861], ["N", 0.3333, 0.1667, 0.1861], ["N", 0.5, 0.5, 0.1861], ["N", 0.6667, 0.8333, 0.1861], ["N", 0.5, 0.0, 0.1861], ["N", 0.6667, 0.3333, 0.1861], ["N", 0.8333, 0.6667, 0.1861], ["N", 0.8333, 0.1667, 0.1861], ["Ga", 0.0, 0.5, 0.2293], ["Ga", 0.1667, 0.8333, 0.2293], ["Ga", 0.0, 0.0, 0.2293], ["Ga", 0.1667, 0.3333, 0.2293], ["Ga", 0.3333, 0.6667, 0.2293], ["Ga", 0.3333, 0.1667, 0.2293], ["Ga", 0.5, 0.5, 0.2293], ["Ga", 0.6667, 0.8333, 0.2293], ["Ga", 0.5, 0.0, 0.2293], ["Ga", 0.6667, 0.3333, 0.2293], ["Ga", 0.8333, 0.6667, 0.2293], ["Ga", 0.8333, 0.1667, 0.2293], ["N", 0.1667, 0.6667, 0.2434], ["N", 0.3333, 1.0, 0.2434], ["N", 0.1667, 0.1667, 0.2434], ["N", 0.3333, 0.5, 0.2434], ["N", 0.5, 0.8333, 0.2434], ["N", 0.5, 0.3333, 0.2434], ["N", 0.6667, 0.6667, 0.2434], ["N", 0.8333, 1.0, 0.2434], ["N", 0.6667, 0.1667, 0.2434], ["N", 0.8333, 0.5, 0.2434], ["N", 0.0, 0.8333, 0.2434], ["N", 1.0, 0.3333, 0.2434], ["H", 0.3333, 1.0, 0.266], ["H", 0.1667, 0.1667, 0.266], ["H", 0.3333, 0.5, 0.266], ["H", 0.5, 0.8333, 0.266], ["H", 0.6667, 0.6667, 0.266], ["H", 0.6667, 0.1667, 0.266], ["H", 0.8333, 0.5, 0.266], ["H", 0.0, 0.8333, 0.266], ["H", 1.0, 0.3333, 0.266], ["O", 0.8214, 0.1853, 0.9602], ["Sc", 0.3459, 0.0854, 0.7455], ["Y", 0.0815, 0.8484, 0.8026], ["O", 0.1608, 0.3159, 0.9603], ["Y", 0.0309, 0.0628, 0.7444], ["O", 0.185, 0.0352, 0.7729], ["Sc", 0.8476, 0.8309, 0.9318], ["O", 0.175, 0.849, 0.6626], ["O", 0.1654, 0.3319, 0.6618], ["O", 0.2612, 0.0982, 0.9015], ["O", 0.3835, 0.2152, 0.8405], ["O", 0.6895, 0.4177, 0.7454], ["O", 0.6754, 0.6628, 0.9093], ["Sc", 0.8276, 0.0052, 0.688], ["Y", 0.2367, 0.2253, 0.8036], ["O", 0.8111, 0.2296, 0.902], ["O", 0.4835, 0.4627, 0.6626], ["O", 0.359, 0.5142, 0.9094], ["Sc", 0.6731, 0.5044, 0.9326], ["O", 0.0816, 0.0151, 0.8304], ["O", 0.8762, 0.8831, 0.718], ["Y", 0.339, 0.6517, 0.8752], ["O", 0.9163, 0.1407, 0.8497], ["Sc", 0.1569, 0.1562, 0.9374], ["O", 0.5249, 0.8141, 0.9016], ["O", 0.9531, 0.8058, 0.895], ["O", 0.4298, 0.7472, 0.7722], ["O", 0.8101, 0.6475, 0.6597], ["O", 0.6929, 0.3361, 0.8179], ["Y", 0.484, 0.905, 0.8052], ["O", 0.0321, 0.5299, 0.6615], ["O", 0.9125, 0.6486, 0.7169], ["Sc", 0.9901, 0.3023, 0.8788], ["O", 0.3584, 0.4229, 0.7213], ["O", 0.2307, 0.7747, 0.8724], ["O", 0.3999, 0.7091, 0.7149], ["O", 0.7207, 0.0143, 0.8082], ["Y", 0.2909, 0.5449, 0.7481], ["O", 0.3226, 0.168, 0.6572], ["Sc", 0.8528, 0.3609, 0.9377], ["O", 0.4941, 0.7706, 0.8399], ["O", 0.8076, 0.3375, 0.7074], ["Sc", 0.6517, 0.1601, 0.6798], ["O", 0.0263, 0.492, 0.9596], ["O", 0.1234, 0.2342, 0.8972], ["O", 0.9176, 0.3983, 0.8516], ["O", 0.3439, 0.65, 0.959], ["O", 0.3477, 0.6599, 0.6589], ["O", 0.9746, 0.1688, 0.7129], ["Sc", 0.7685, 0.5406, 0.8091], ["O", 0.9704, 0.9905, 0.6608], ["Y", 0.998, 0.3452, 0.6879], ["Y", 0.6773, 0.9566, 0.8629], ["Y", 0.974, 0.8171, 0.6826], ["O", 0.7954, 0.8579, 0.8475], ["Y", 0.683, 0.2971, 0.8727], ["O", 0.5039, 0.0161, 0.9596], ["Y", 0.4946, 0.5948, 0.8155], ["O", 0.1067, 0.4998, 0.8988], ["O", 0.3215, 0.4661, 0.8469], ["O", 0.8313, 0.6687, 0.9581], ["O", 0.5265, 0.5153, 0.959], ["O", 0.8202, 0.4838, 0.9054], ["Sc", 0.4982, 0.1833, 0.8095], ["O", 0.5396, 0.3456, 0.9026], ["O", 0.6607, 0.0337, 0.7158], ["O", 0.3076, 0.9389, 0.8166], ["Y", 0.7103, 0.4748, 0.6922], ["Sc", 0.337, 0.034, 0.6829], ["O", 0.6356, 0.6047, 0.7207], ["Y", 0.852, 0.2494, 0.8113], ["Sc", 0.5145, 0.6699, 0.9333], ["Sc", 0.5189, 0.445, 0.7525], ["O", 0.6282, 0.5392, 0.8426], ["O", 0.8563, 0.3228, 0.7676], ["Sc", 0.4801, 0.8922, 0.7352], ["O", 0.676, 0.8401, 0.9579], ["O", 0.8251, 0.9731, 0.9044], ["Sc", 0.2957, 0.2952, 0.6846], ["O", 0.3081, 0.1631, 0.9625], ["O", 0.3518, 0.4446, 0.7828], ["Y", 0.3595, 0.3422, 0.8796], ["O", 0.6715, 0.8419, 0.6627], ["O", 0.481, 0.0074, 0.6599], ["O", 0.9336, 0.6379, 0.7777], ["O", 0.0237, 0.1765, 0.7885], ["Y", 0.0103, 0.0164, 0.8752], ["O", 0.002, 0.9915, 0.958], ["O", 0.6643, 0.3218, 0.6576], ["Y", 0.6692, 0.016, 0.9304], ["Sc", 0.6803, 0.2248, 0.7424], ["Y", 0.5189, 0.6524, 0.6851], ["Sc", 0.9221, 0.5041, 0.7443], ["Y", 0.3452, 0.0006, 0.8658], ["O", 0.4309, 0.2551, 0.7755], ["Sc", 0.1937, 0.4845, 0.9373], ["O", 0.3099, 0.9001, 0.7209], ["O", 0.1038, 0.5227, 0.725], ["O", 0.5659, 0.0855, 0.8416], ["Y", 0.4572, 0.1573, 0.9328], ["Y", 0.0108, 0.6231, 0.8782], ["O", 0.9168, 0.6736, 0.8392], ["Sc", 0.8091, 0.7108, 0.7479], ["O", 0.9046, 0.8759, 0.7784], ["O", 0.2246, 0.1056, 0.7133], ["O", 0.6705, 0.3375, 0.9578], ["O", 0.6519, 0.5962, 0.7822], ["Sc", 0.7703, 0.6919, 0.8682], ["O", 0.5346, 0.0828, 0.8975], ["O", 0.824, 0.1622, 0.6609], ["Sc", 0.891, 0.9915, 0.8107], ["O", 0.5155, 0.0614, 0.7682], ["O", 0.509, 0.1788, 0.7111], ["Y", 0.2157, 0.6929, 0.6877]]}, "structure_after_r2scan": {"lattice_angstrom": [[9.567, 5.524, 0.0], [-9.567, 5.524, 0.0], [0.0, 0.0, 45.304]], "sites_fractional": [["Ga", 0.0033, 0.506, 0.621], ["Ga", 0.1674, 0.8351, 0.6195], ["Ga", 0.9967, 0.0018, 0.6201], ["Ga", 0.1659, 0.3337, 0.6203], ["Ga", 0.3352, 0.6649, 0.6188], ["Ga", 0.3318, 0.1678, 0.6169], ["Ga", 0.4958, 0.4918, 0.6208], ["Ga", 0.6666, 0.8352, 0.6212], ["Ga", 0.4962, 0.9983, 0.6188], ["Ga", 0.6662, 0.3326, 0.6176], ["Ga", 0.8266, 0.6619, 0.6192], ["Ga", 0.8319, 0.1662, 0.6189], ["N", 0.1695, 0.6703, 0.6054], ["N", 0.3309, 0.9995, 0.6045], ["N", 0.1624, 0.1663, 0.605], ["N", 0.3327, 0.4965, 0.6052], ["N", 0.5012, 0.8345, 0.6054], ["N", 0.5, 0.3328, 0.604], ["N", 0.6605, 0.6645, 0.6063], ["N", 0.8309, 0.9997, 0.6051], ["N", 0.665, 0.164, 0.6047], ["N", 0.8353, 0.5006, 0.6051], ["N", 0.9977, 0.8325, 0.6065], ["N", 0.9993, 0.3356, 0.6063], ["Ga", 0.167, 0.6672, 0.5624], ["Ga", 0.333, 0.9996, 0.5617], ["Ga", 0.1654, 0.1668, 0.5621], ["Ga", 0.3335, 0.4992, 0.5624], ["Ga", 0.5007, 0.8337, 0.5624], ["Ga", 0.5003, 0.3341, 0.5616], ["Ga", 0.6652, 0.6663, 0.5628], ["Ga", 0.8327, 0.9996, 0.5623], ["Ga", 0.6665, 0.166, 0.5619], ["Ga", 0.8344, 0.5005, 0.5622], ["Ga", 0.9999, 0.8334, 0.5628], ["Ga", 0.0003, 0.3341, 0.5628], ["N", 0.0, 0.5, 0.5479], ["N", 0.1667, 0.8333, 0.5479], ["N", 0.0, 0.0, 0.5479], ["N", 0.1667, 0.3333, 0.5479], ["N", 0.3333, 0.6667, 0.5479], ["N", 0.3333, 0.1667, 0.5479], ["N", 0.5, 0.5, 0.5479], ["N", 0.6667, 0.8333, 0.5479], ["N", 0.5, 0.0, 0.5479], ["N", 0.6667, 0.3333, 0.5479], ["N", 0.8333, 0.6667, 0.5479], ["N", 0.8333, 0.1667, 0.5479], ["Ga", 0.0, 0.5, 0.5047], ["Ga", 0.1667, 0.8333, 0.5047], ["Ga", 0.0, 0.0, 0.5047], ["Ga", 0.1667, 0.3333, 0.5047], ["Ga", 0.3333, 0.6667, 0.5047], ["Ga", 0.3333, 0.1667, 0.5047], ["Ga", 0.5, 0.5, 0.5047], ["Ga", 0.6667, 0.8333, 0.5047], ["Ga", 0.5, 0.0, 0.5047], ["Ga", 0.6667, 0.3333, 0.5047], ["Ga", 0.8333, 0.6667, 0.5047], ["Ga", 0.8333, 0.1667, 0.5047], ["N", 0.1667, 0.6667, 0.4905], ["N", 0.3333, 1.0, 0.4905], ["N", 0.1667, 0.1667, 0.4905], ["N", 0.3333, 0.5, 0.4905], ["N", 0.5, 0.8333, 0.4905], ["N", 0.5, 0.3333, 0.4905], ["N", 0.6667, 0.6667, 0.4905], ["N", 0.8333, 1.0, 0.4905], ["N", 0.6667, 0.1667, 0.4905], ["N", 0.8333, 0.5, 0.4905], ["N", 0.0, 0.8333, 0.4905], ["N", 1.0, 0.3333, 0.4905], ["Ga", 0.1667, 0.6667, 0.4473], ["Ga", 0.3333, 1.0, 0.4473], ["Ga", 0.1667, 0.1667, 0.4473], ["Ga", 0.3333, 0.5, 0.4473], ["Ga", 0.5, 0.8333, 0.4473], ["Ga", 0.5, 0.3333, 0.4473], ["Ga", 0.6667, 0.6667, 0.4473], ["Ga", 0.8333, 1.0, 0.4473], ["Ga", 0.6667, 0.1667, 0.4473], ["Ga", 0.8333, 0.5, 0.4473], ["Ga", 0.0, 0.8333, 0.4473], ["Ga", 1.0, 0.3333, 0.4473], ["N", 0.0, 0.5, 0.4332], ["N", 0.1667, 0.8333, 0.4332], ["N", 0.0, 0.0, 0.4332], ["N", 0.1667, 0.3333, 0.4332], ["N", 0.3333, 0.6667, 0.4332], ["N", 0.3333, 0.1667, 0.4332], ["N", 0.5, 0.5, 0.4332], ["N", 0.6667, 0.8333, 0.4332], ["N", 0.5, 0.0, 0.4332], ["N", 0.6667, 0.3333, 0.4332], ["N", 0.8333, 0.6667, 0.4332], ["N", 0.8333, 0.1667, 0.4332], ["Ga", 0.0, 0.5, 0.39], ["Ga", 0.1667, 0.8333, 0.39], ["Ga", 0.0, 0.0, 0.39], ["Ga", 0.1667, 0.3333, 0.39], ["Ga", 0.3333, 0.6667, 0.39], ["Ga", 0.3333, 0.1667, 0.39], ["Ga", 0.5, 0.5, 0.39], ["Ga", 0.6667, 0.8333, 0.39], ["Ga", 0.5, 0.0, 0.39], ["Ga", 0.6667, 0.3333, 0.39], ["Ga", 0.8333, 0.6667, 0.39], ["Ga", 0.8333, 0.1667, 0.39], ["N", 0.1667, 0.6667, 0.3759], ["N", 0.3333, 1.0, 0.3759], ["N", 0.1667, 0.1667, 0.3759], ["N", 0.3333, 0.5, 0.3759], ["N", 0.5, 0.8333, 0.3759], ["N", 0.5, 0.3333, 0.3759], ["N", 0.6667, 0.6667, 0.3759], ["N", 0.8333, 1.0, 0.3759], ["N", 0.6667, 0.1667, 0.3759], ["N", 0.8333, 0.5, 0.3759], ["N", 0.0, 0.8333, 0.3759], ["N", 1.0, 0.3333, 0.3759], ["H", 0.3333, 1.0, 0.3534], ["H", 0.1667, 0.1667, 0.3534], ["H", 0.3333, 0.5, 0.3534], ["H", 0.5, 0.8333, 0.3534], ["H", 0.6667, 0.6667, 0.3534], ["H", 0.6667, 0.1667, 0.3534], ["H", 0.8333, 0.5, 0.3534], ["H", 0.0, 0.8333, 0.3534], ["H", 1.0, 0.3333, 0.3534], ["Ga", 0.0044, 0.4995, 0.9995], ["Ga", 0.168, 0.8344, 0.0072], ["Ga", 0.0, 0.0005, 0.9989], ["Ga", 0.167, 0.3316, 0.0008], ["Ga", 0.3396, 0.6676, 0.9989], ["Ga", 0.3311, 0.1689, 0.0019], ["Ga", 0.5032, 0.5015, 0.9985], ["Ga", 0.6699, 0.8347, 0.9987], ["Ga", 0.5033, 0.0022, 0.9991], ["Ga", 0.6675, 0.3323, 0.9992], ["Ga", 0.8323, 0.665, 0.9981], ["Ga", 0.8347, 0.1703, 0.9995], ["N", 0.1711, 0.6678, 0.0136], ["N", 0.3354, 0.0017, 0.0145], ["N", 0.1632, 0.1643, 0.0152], ["N", 0.3355, 0.4994, 0.0139], ["N", 0.5029, 0.835, 0.0134], ["N", 0.5023, 0.3345, 0.0138], ["N", 0.6693, 0.6688, 0.0139], ["N", 0.835, 0.002, 0.0133], ["N", 0.6672, 0.1681, 0.0145], ["N", 0.8364, 0.5003, 0.013], ["N", 0.9992, 0.8328, 0.0137], ["N", 0.0021, 0.3341, 0.0147], ["Ga", 0.1674, 0.6648, 0.0577], ["Ga", 0.3358, 0.0019, 0.058], ["Ga", 0.1655, 0.1664, 0.0576], ["Ga", 0.3341, 0.4996, 0.0568], ["Ga", 0.5009, 0.8337, 0.0566], ["Ga", 0.5013, 0.3347, 0.0569], ["Ga", 0.6667, 0.6671, 0.0567], ["Ga", 0.8331, 0.0004, 0.0566], ["Ga", 0.6671, 0.1673, 0.0571], ["Ga", 0.8334, 0.5, 0.0565], ["Ga", 0.9976, 0.8332, 0.0576], ["Ga", 0.9999, 0.3328, 0.0573], ["N", 0.0, 0.5, 0.0715], ["N", 0.1667, 0.8333, 0.0715], ["N", 0.0, 0.0, 0.0715], ["N", 0.1667, 0.3333, 0.0715], ["N", 0.3333, 0.6667, 0.0715], ["N", 0.3333, 0.1667, 0.0715], ["N", 0.5, 0.5, 0.0715], ["N", 0.6667, 0.8333, 0.0715], ["N", 0.5, 0.0, 0.0715], ["N", 0.6667, 0.3333, 0.0715], ["N", 0.8333, 0.6667, 0.0715], ["N", 0.8333, 0.1667, 0.0715], ["Ga", 0.0, 0.5, 0.1147], ["Ga", 0.1667, 0.8333, 0.1147], ["Ga", 0.0, 0.0, 0.1147], ["Ga", 0.1667, 0.3333, 0.1147], ["Ga", 0.3333, 0.6667, 0.1147], ["Ga", 0.3333, 0.1667, 0.1147], ["Ga", 0.5, 0.5, 0.1147], ["Ga", 0.6667, 0.8333, 0.1147], ["Ga", 0.5, 0.0, 0.1147], ["Ga", 0.6667, 0.3333, 0.1147], ["Ga", 0.8333, 0.6667, 0.1147], ["Ga", 0.8333, 0.1667, 0.1147], ["N", 0.1667, 0.6667, 0.1288], ["N", 0.3333, 1.0, 0.1288], ["N", 0.1667, 0.1667, 0.1288], ["N", 0.3333, 0.5, 0.1288], ["N", 0.5, 0.8333, 0.1288], ["N", 0.5, 0.3333, 0.1288], ["N", 0.6667, 0.6667, 0.1288], ["N", 0.8333, 1.0, 0.1288], ["N", 0.6667, 0.1667, 0.1288], ["N", 0.8333, 0.5, 0.1288], ["N", 0.0, 0.8333, 0.1288], ["N", 1.0, 0.3333, 0.1288], ["Ga", 0.1667, 0.6667, 0.172], ["Ga", 0.3333, 1.0, 0.172], ["Ga", 0.1667, 0.1667, 0.172], ["Ga", 0.3333, 0.5, 0.172], ["Ga", 0.5, 0.8333, 0.172], ["Ga", 0.5, 0.3333, 0.172], ["Ga", 0.6667, 0.6667, 0.172], ["Ga", 0.8333, 1.0, 0.172], ["Ga", 0.6667, 0.1667, 0.172], ["Ga", 0.8333, 0.5, 0.172], ["Ga", 0.0, 0.8333, 0.172], ["Ga", 1.0, 0.3333, 0.172], ["N", 0.0, 0.5, 0.1861], ["N", 0.1667, 0.8333, 0.1861], ["N", 0.0, 0.0, 0.1861], ["N", 0.1667, 0.3333, 0.1861], ["N", 0.3333, 0.6667, 0.1861], ["N", 0.3333, 0.1667, 0.1861], ["N", 0.5, 0.5, 0.1861], ["N", 0.6667, 0.8333, 0.1861], ["N", 0.5, 0.0, 0.1861], ["N", 0.6667, 0.3333, 0.1861], ["N", 0.8333, 0.6667, 0.1861], ["N", 0.8333, 0.1667, 0.1861], ["Ga", 0.0, 0.5, 0.2293], ["Ga", 0.1667, 0.8333, 0.2293], ["Ga", 0.0, 0.0, 0.2293], ["Ga", 0.1667, 0.3333, 0.2293], ["Ga", 0.3333, 0.6667, 0.2293], ["Ga", 0.3333, 0.1667, 0.2293], ["Ga", 0.5, 0.5, 0.2293], ["Ga", 0.6667, 0.8333, 0.2293], ["Ga", 0.5, 0.0, 0.2293], ["Ga", 0.6667, 0.3333, 0.2293], ["Ga", 0.8333, 0.6667, 0.2293], ["Ga", 0.8333, 0.1667, 0.2293], ["N", 0.1667, 0.6667, 0.2434], ["N", 0.3333, 1.0, 0.2434], ["N", 0.1667, 0.1667, 0.2434], ["N", 0.3333, 0.5, 0.2434], ["N", 0.5, 0.8333, 0.2434], ["N", 0.5, 0.3333, 0.2434], ["N", 0.6667, 0.6667, 0.2434], ["N", 0.8333, 1.0, 0.2434], ["N", 0.6667, 0.1667, 0.2434], ["N", 0.8333, 0.5, 0.2434], ["N", 0.0, 0.8333, 0.2434], ["N", 1.0, 0.3333, 0.2434], ["H", 0.3333, 1.0, 0.266], ["H", 0.1667, 0.1667, 0.266], ["H", 0.3333, 0.5, 0.266], ["H", 0.5, 0.8333, 0.266], ["H", 0.6667, 0.6667, 0.266], ["H", 0.6667, 0.1667, 0.266], ["H", 0.8333, 0.5, 0.266], ["H", 0.0, 0.8333, 0.266], ["H", 1.0, 0.3333, 0.266], ["O", 0.8226, 0.1867, 0.9597], ["Sc", 0.3453, 0.0844, 0.7452], ["Y", 0.0819, 0.8506, 0.8028], ["O", 0.1627, 0.3179, 0.96], ["Y", 0.0302, 0.0636, 0.7445], ["O", 0.1846, 0.0358, 0.7725], ["Sc", 0.8483, 0.8322, 0.9316], ["O", 0.1756, 0.8493, 0.6622], ["O", 0.1648, 0.3315, 0.6613], ["O", 0.2619, 0.101, 0.901], ["O", 0.3855, 0.2187, 0.8404], ["O", 0.6906, 0.4193, 0.7448], ["O", 0.677, 0.6644, 0.909], ["Sc", 0.8279, 0.0049, 0.6877], ["Y", 0.2384, 0.2263, 0.8034], ["O", 0.8103, 0.2304, 0.9016], ["O", 0.4823, 0.4635, 0.6622], ["O", 0.3591, 0.5163, 0.909], ["Sc", 0.6737, 0.5053, 0.9323], ["O", 0.0824, 0.0176, 0.8303], ["O", 0.8752, 0.8836, 0.7179], ["Y", 0.3403, 0.6536, 0.8749], ["O", 0.9176, 0.1428, 0.8495], ["Sc", 0.1571, 0.1576, 0.9373], ["O", 0.5265, 0.8146, 0.9011], ["O", 0.9554, 0.809, 0.8948], ["O", 0.4271, 0.7486, 0.7721], ["O", 0.8124, 0.6503, 0.6597], ["O", 0.6935, 0.3371, 0.8179], ["Y", 0.4864, 0.9078, 0.8051], ["O", 0.0338, 0.53, 0.6611], ["O", 0.9138, 0.6499, 0.7169], ["Sc", 0.9901, 0.3041, 0.8788], ["O", 0.3585, 0.4247, 0.7209], ["O", 0.2323, 0.7763, 0.8713], ["O", 0.3998, 0.7093, 0.7149], ["O", 0.7218, 0.0167, 0.8077], ["Y", 0.2909, 0.5462, 0.7481], ["O", 0.3223, 0.1687, 0.657], ["Sc", 0.8534, 0.3619, 0.9373], ["O", 0.4954, 0.7716, 0.8395], ["O", 0.8075, 0.3381, 0.7073], ["Sc", 0.6527, 0.1621, 0.6799], ["O", 0.0266, 0.4927, 0.9593], ["O", 0.1239, 0.2367, 0.897], ["O", 0.9201, 0.4015, 0.8514], ["O", 0.3456, 0.6523, 0.9587], ["O", 0.3491, 0.662, 0.6587], ["O", 0.9779, 0.1691, 0.712], ["Sc", 0.7698, 0.542, 0.8094], ["O", 0.9704, 0.9899, 0.6604], ["Y", 0.9984, 0.3461, 0.6879], ["Y", 0.6779, 0.9583, 0.8628], ["Y", 0.9759, 0.8192, 0.683], ["O", 0.7968, 0.8601, 0.8473], ["Y", 0.6826, 0.2985, 0.8725], ["O", 0.504, 0.0169, 0.9592], ["Y", 0.4963, 0.5955, 0.8155], ["O", 0.106, 0.5011, 0.8988], ["O", 0.3218, 0.4672, 0.8467], ["O", 0.8321, 0.6695, 0.9578], ["O", 0.5261, 0.5151, 0.9585], ["O", 0.8203, 0.485, 0.9052], ["Sc", 0.4983, 0.1845, 0.8095], ["O", 0.54, 0.3468, 0.9023], ["O", 0.6611, 0.035, 0.7155], ["O", 0.3118, 0.947, 0.8161], ["Y", 0.7116, 0.4769, 0.6922], ["Sc", 0.3379, 0.035, 0.6827], ["O", 0.6366, 0.6059, 0.7206], ["Y", 0.8537, 0.2515, 0.8115], ["Sc", 0.5156, 0.6713, 0.933], ["Sc", 0.5192, 0.446, 0.7524], ["O", 0.6311, 0.5419, 0.8424], ["O", 0.8554, 0.3231, 0.7677], ["Sc", 0.4804, 0.8931, 0.7351], ["O", 0.6768, 0.8413, 0.9574], ["O", 0.8258, 0.9742, 0.9041], ["Sc", 0.2937, 0.2943, 0.6846], ["O", 0.3079, 0.1623, 0.9621], ["O", 0.3543, 0.4463, 0.7824], ["Y", 0.3583, 0.3426, 0.8797], ["O", 0.671, 0.8416, 0.6623], ["O", 0.4826, 0.0102, 0.6595], ["O", 0.9338, 0.6392, 0.7776], ["O", 0.0253, 0.178, 0.7883], ["Y", 0.0114, 0.0193, 0.8752], ["O", 0.0022, 0.9926, 0.9578], ["O", 0.6671, 0.3244, 0.6574], ["Y", 0.6695, 0.0172, 0.9301], ["Sc", 0.6804, 0.2253, 0.7424], ["Y", 0.5188, 0.6526, 0.6852], ["Sc", 0.9219, 0.5044, 0.7443], ["Y", 0.3466, 0.0032, 0.8657], ["O", 0.4315, 0.2551, 0.7751], ["Sc", 0.1949, 0.4868, 0.9372], ["O", 0.3108, 0.9008, 0.7202], ["O", 0.104, 0.5229, 0.7244], ["O", 0.5683, 0.0872, 0.8414], ["Y", 0.4579, 0.1588, 0.9326], ["Y", 0.0124, 0.6256, 0.8785], ["O", 0.9188, 0.6754, 0.8392], ["Sc", 0.8096, 0.7111, 0.748], ["O", 0.9048, 0.877, 0.7783], ["O", 0.2236, 0.1038, 0.7128], ["O", 0.6711, 0.3381, 0.9574], ["O", 0.6529, 0.5963, 0.7821], ["Sc", 0.7734, 0.6948, 0.8679], ["O", 0.5344, 0.084, 0.8972], ["O", 0.8244, 0.1628, 0.6607], ["Sc", 0.8919, 0.9937, 0.8106], ["O", 0.5147, 0.0609, 0.7676], ["O", 0.509, 0.18, 0.7108], ["Y", 0.2162, 0.6934, 0.6878]]}, "definitions": "The barrier for holes is the channel's valence edge less the insulator's, and that for electrons is the insulator's conduction edge less the channel's. By our own rule, the glass's valence edge passes over one filled level for every 20 anions, which in oxides usually puts it 0.2 to 0.7 eV under the highest, and with nitrogen can put it further. Its conduction edge passes over up to as many empty levels that are spread over fewer than ten atoms.", "run_times": ["r²SCAN and HSE06 on the channel's crystal (4 atoms): 11 s on 16 vCPUs (Intel Xeon).", "melt, quench and vibrations of the glass with PET-MAD, 6 runs (100 atoms): 1,968 to 2,043 s each on 4 vCPUs (AMD EPYC).", "r²SCAN relaxation of the glass in the DFT code, 6 runs (100 atoms): 74 to 296 s each on 16 vCPUs (AMD EPYC).", "levels of the glass in the DFT code, once with HSE06 and twice with dielectric-dependent PBE0, 6 runs (100 atoms): 212 to 437 s each on 16 vCPUs (AMD EPYC, Intel Xeon).", "melt and quench of the insulator on the channel with PET-MAD, 10 runs (282 atoms): 798 to 1,576 s each on 16 vCPUs (AMD EPYC, Intel Xeon).", "r²SCAN relaxation of the stack in the DFT code, 10 runs (372 atoms): 363 to 992 s each on 16 vCPUs (AMD EPYC, Intel Xeon)."]}